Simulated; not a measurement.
{"formula": "Ca3PdAu8", "space_group": "R3m", "property": "Bader charges", "method": {"name": "r²SCAN, with Bader's analysis of the density", "program": "our DFT code", "known_error": "In our tests on over 100 crystals, our DFT code's and VASP's mean charges of an element differed by 0.01 e in the median, and by about 0.3 e at most, in perchlorates, where our DFT code's match a calculation with all the electrons."}, "notes": ["Sites are numbered by element in the order of the structure's list, and are given only where an element's atoms differ by 0.05 e or more.", "A Bader charge is not an oxidation state: in a salt it's usually smaller, and in an alloy it also counts how the atoms share the space.", "Our own script averages the atoms' charges, and gives any maximum of the density on a bond between two like atoms of a non-metal or metalloid to those atoms.", "Electrons between the atoms, as in an electride, count as an atom's unless the density has a maximum there.", "The values leave out spin–orbit coupling."], "values": {"mean_charges_e": {"Ca": 1.45, "Pd": -0.3, "Au": -0.5}, "charges_of_unlike_sites_e": {"Au1": -0.35, "Au2": -0.63, "Au3": -0.52, "Au4": -0.5}, "mean_basin_volumes_Å3": {"Ca": 13.8, "Pd": 22.3, "Au": 22.5}}, "structure": {"cell": {"a": 5.551, "c": 27.39}, "sites": [["Ca", "3a", 0, 0, 0], ["Ca", "3a", 0, 0, 0.1306], ["Ca", "3a", 0, 0, 0.5224], ["Pd", "3a", 0, 0, 0.6412], ["Au", "3a", 0, 0, 0.32], ["Au", "3a", 0, 0, 0.82], ["Au", "9b", 0.1665, 0.8335, 0.4033], ["Au", "9b", 0.1679, 0.8321, 0.9037]], "relaxed_in": "r²SCAN", "starting_structure": "a calculated one from the Alexandria database"}, "ground_state": {"method": "r²SCAN", "program": "our DFT code", "energy_above_hull_meV_per_atom": 68, "magnetic_order": "none"}, "run_times": {"this_property": ["Our DFT code, r²SCAN single point with Bader charges (12 atoms, 392 k-points): 78 s on 4 vCPUs (Intel Xeon)."]}}